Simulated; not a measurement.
{"formula": "HfTa5Mo4", "space_group": "P4/mmm", "property": "plasma frequency and Fermi velocity", "method": {"name": "r²SCAN", "program": "The DFT code and BoltzTraP2 26.3.1", "known_error": "In our tests on 28 metals, its plasma frequencies missed the measured ones by 13% in the median and were mostly too high, most of all in the magnets Fe and FeSn, at 1.7 and 2.6 times the measured."}, "notes": ["BoltzTraP2 interpolated the bands from 795 irreducible k-points. The sums over the Fermi surface are at 300 K, without spin–orbit coupling. The plasma frequency is Drude's, unscreened. All electrons are taken to have one mean free path λ, which isn't calculated. Correlations that make electrons heavier are left out."], "structure": {"cell": {"a": 3.237, "c": 16.526}, "sites": [["Hf", "1a", 0, 0, 0], ["Ta", "1d", 0.5, 0.5, 0.5], ["Ta", "2h", 0.5, 0.5, 0.1174], ["Ta", "2h", 0.5, 0.5, 0.3068], ["Mo", "2g", 0, 0, 0.2078], ["Mo", "2g", 0, 0, 0.4034]], "relaxed_in": "r²SCAN", "starting_structure": "a calculated one from the Alexandria database"}, "values": {"plasma_frequency_eV": 5.65, "rms_fermi_velocity_1e5_m_per_s": 4.86, "resistivity_times_mean_free_path_1e-16_ohm_m2": 8.29, "lowest_plasma_frequency_eV": 3.77, "highest_plasma_frequency_eV": 6.39, "resistivity_times_mean_free_path_along_best_axis_1e-16_ohm_m2": 6.45, "resistivity_times_mean_free_path_along_worst_axis_1e-16_ohm_m2": 19.3}, "ground_state": {"method": "r²SCAN", "program": "dft", "energy_above_hull_meV_per_atom": 41, "magnetic_order": "none"}, "notes_on_the_results": {"notes": ["The plasma frequency is 6.39 eV in the ab plane and 3.77 along c, with a root mean square of 5.65. On their own k-mesh, these sums have 0.90 states per eV and atom at the Fermi level.", "The resistivity times λ is 6.45 × 10⁻¹⁶ Ω m² in the ab plane and 19.3 along c, with a harmonic mean of 8.29."]}, "run_times": {"this_property": ["r²SCAN single point with band energies (10 atoms, 288 k-points, bands at 56 k-points): 20 s on 4 vCPUs (AMD EPYC).", "r²SCAN single point with band energies, 6 runs (10 atoms, 288 k-points): from 11 s (bands at 128 k-points) to 26 s (bands at 795 k-points) on 16 vCPUs (AMD EPYC), summing to 2.0 min.", "BoltzTraP2, band interpolation and Boltzmann transport, 4 runs (10 atoms, 15 bands): from 10 s (128 irreducible k-points) to 12 s (795 irreducible k-points) on 4 vCPUs (AMD EPYC), summing to 44 s.", "Together these used 36 vCPU-minutes."]}}